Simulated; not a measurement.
{"formula": "ScRu2Al10", "space_group": "Cmcm", "property": "optical response and colour of a metal", "method": {"name": "r²SCAN", "program": "dft", "known_error": "In our tests on 21 metals, its reflectance near 633 nm missed the measured one by 4 percentage points in the median, but by 19 to 28 in copper, TiN and AuAl₂, and in an earlier test by 38 in VN."}, "notes": ["The spectrum is that of independent particles, without local fields or spin–orbit coupling. The free electrons' damping isn't calculated, but taken as 0.1 eV. The transitions between bands are smeared by 0.1 eV, and their lifetimes, which would smooth peaks and dips, are left out.", "A reflectance is a flat surface's at normal incidence, and the colour is that of its mirror reflection in daylight. They and ε are means over polarisations. The film is free-standing and has that mean ε, and the sunlight is AM1.5G. The sphere is far smaller than the wavelength, and a value for a range is a mean over photon energy.", "The lowest plasmon is taken as the first energy at which ε₁ rises through zero with an ε₂ under 2, or under 5 if that zero is sharp. The strongest peak of energy loss can lie far higher. Over 8 eV ε₁ often grazes zero, so the plasmon can be many eV wide, and another zero could have counted. Its energy hasn't been tested against measurement."], "structure": {"cell": {"a": 8.99, "b": 10.126, "c": 8.996}, "sites": [["Sc", "4c", 0, 0.1327, 0.25], ["Ru", "8d", 0.25, 0.25, 0], ["Al", "8e", 0.2259, 0, 0], ["Al", "8f", 0, 0.1516, 0.599], ["Al", "8f", 0, 0.3748, 0.0474], ["Al", "8g", 0.1514, 0.6306, 0.25], ["Al", "8g", 0.2204, 0.3633, 0.25]], "relaxed_in": "r²SCAN", "starting_structure": "a calculated one from the Alexandria database"}, "values": {"unscreened_plasma_energy_of_free_electrons_eV": 2.24, "least_unscreened_plasma_energy_over_polarisations_eV": 1.93, "polarisation_of_plasmon_and_onset": "along b", "lowest_plasmon_eV": 17.43, "interband_onset_eV": null, "reflectance_percent": {"450 nm": 53, "550 nm": 56, "633 nm": 58, "650 nm": 58}, "permittivity_at_633_nm": {"ε1": 4.7, "ε2": 30}, "interband_ε2": {"0.5 eV": 46, "0.75 eV": 38, "1 eV": 38, "1.25 eV": 29, "1.5 eV": 29, "2 eV": 29, "3 eV": 21, "5 eV": 11}, "colour_CIELAB": {"L*": 80, "a*": 0, "b*": 2, "C*": 2}, "sunlight_absorbed_by_an_opaque_piece_percent": 43, "daylight_through_a_10_nm_film_percent": 17, "width_of_hyperbolic_range_eV": 0.0, "absorption_of_a_small_sphere_in_water_um2_per_um3": {"400 to 700 nm": 10, "700 to 1350 nm": 3.6}, "mean_interband_ε2_from_800_to_2500_nm": 35}, "ground_state": {"method": "r²SCAN", "program": "dft", "energy_above_hull_meV_per_atom": 3, "magnetic_order": "none"}, "notes_on_the_results": {"notes": ["The free electrons' plasma energy is 2.24 eV (1.9 along a, 2.4 along b and 2.4 along c). The plasmon is given for light polarised along b, where the crystal conducts best. That polarisation's ε₁ first rises through zero at 0.38 eV, but with an ε₂ of 64 that is too damped to count as a plasmon. The lowest zero that is sharp, or has little loss, is the plasmon at 17.43 eV.", "For light polarised along b, the ε₂ of the transitions between bands is already over 1 at 0.3 eV, the lowest energy that is looked at, so no onset is given. A clear window, in which it stays under 1 just above the plasmon, is looked for only where the plasmon lies under 5 eV.", "At 633 nm, by axis, ε is −1.7 + 32i along a, 9.8 + 26i along b and 6.2 + 33i along c. Depending on the polarisation, it reflects 62% along a, 53% along b and 59% along c, a contrast of 9 points.", "The absorption of a small sphere of it in water has no strong, clear peak between 0.5 and 5 eV, but rises to 47 μm² per μm³ by 5 eV. The sphere's plasmon needs ε₁ near −3.5 and a small ε₂.", "From 1.89 eV to 2.89 eV, ε₁ is negative for one polarisation and positive for another, and that is the widest of several such stretches. But to count as hyperbolic it has to be larger in size than ε₂ in both, and no such range is 0.05 eV wide. Within that stretch it comes nearest at 2.56 eV, where ε is −0.56 + 22i along a, 5.6 + 23i along b and −3.0 + 24i along c."]}, "run_times": {"this_property": ["r²SCAN single point with independent-particle optics (26 atoms, 150 k-points, 75-point k-mesh for the optics, 228 bands, k·p interpolation between the k-points): 67 s on 16 vCPUs (AMD EPYC)."]}}